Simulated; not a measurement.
{"formula": "Rb3La2CeS6", "space_group": "C2/m", "property": "magnetic ground state among collinear orders", "method": {"name": "r²SCAN+rVV10", "program": "dft", "known_error": "On compounds of Ce, Yb and the actinides in our tests, it told rightly whether a magnet has a net moment or is an antiferromagnet in 29 of 41, and gave moments to 30 of 43 that have no magnetic order. Its competing phases and elements may have used any of our builds. Put on one zero, their energies agreed within 0.13 meV per atom in nine of ten, but about one magnetic run in fifty ended in another state."}, "notes": ["The moments are spins alone, and a site's is that within a sphere whose radius is about 0.4 of its atom's shortest bond.", "r²SCAN leaves the 4f electron of trivalent Ce at the Fermi level, which can make an insulator a metal. A partly filled 4f shell has several states in r²SCAN, and a calculation can end in one that is up to 0.1 eV per atom above the lowest.", "The moment on Ce is the spin alone, without the orbital moment, which opposes the spin and is usually larger."], "caution": "Some of these results are doubtful; see the notes after them.", "structure": {"cell": {"a": 7.41, "b": 12.835, "c": 7.989, "beta": 108.01}, "sites": [["Rb", "2a", 0, 0, 0], ["Rb", "4g", 0, 0.3333, 0], ["La", "4h", 0, 0.1666, 0.5], ["Ce", "2d", 0, 0.5, 0.5], ["S", "4i", 0.2363, 0, 0.7004], ["S", "8j", 0.232, 0.3347, 0.7004]], "relaxed_in": "r²SCAN+rVV10", "starting_structure": "a calculated one from the Alexandria database"}, "values": {"magnetic_order": "ferromagnetic", "kind_of_order_is_decided_in_this_method": false, "net_moment_μB_per_formula_unit": 1.0, "magnetisation_T": 0.032, "site_moments_μB": {"Ce": 0.99}, "list_of_orders": [{"order": "parallel spins", "energy_meV_per_magnetic_atom": 0}, {"order": "spins opposed in none of the Ce–Ce pairs at 7.41 Å and all at 7.99 Å", "energy_meV_per_magnetic_atom": 0.0}, {"order": "spins opposed in 2/3 of the Ce–Ce pairs at 7.41 Å and none at 7.99 Å", "energy_meV_per_magnetic_atom": 0.2}, {"order": "spins opposed in 2/3 of the Ce–Ce pairs at 7.41 Å and all at 7.99 Å", "energy_meV_per_magnetic_atom": 0.2}]}, "ground_state": {"method": "r²SCAN+rVV10", "program": "dft", "energy_above_hull_meV_per_atom": 0}, "notes_on_the_results": {"notes": ["By their coarse meshes of k-points, the list's energies can be several meV off.", "The magnetic order is undecided, since the lowest states are too close to rank with confidence. One of them has opposed spins and no net moment, and the values are for another. The spins lie 7.4 Å or more apart and hardly couple, so they would be paramagnetic at all but the lowest temperatures.", "This is the lowest state found from seven collinear starts. The list's distances and energies, per Ce, are from rougher runs with fewer k-points, on the structure relaxed from parallel spins. With the full k-points, and relaxed only where that promised a gain, the best other state lies within 0.1 meV per Ce of it. The list leaves out the state without moments, which lies at +662.", "Beside the open 4f shell of trivalent Ce, the gap in r²SCAN+rVV10 usually opens at the 4f levels, and one of this size was typically a third of HSE06's in our tests."]}}